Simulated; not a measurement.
{"formula": "TmRh3B", "space_group": "Pm-3m", "property": "surface energy and work function", "of": {"face": "(1 1 0)", "terminations": ["TmRhB, with 2 Rh at 1.46 Å beneath it as cut", "2 Rh, with TmRhB at 1.46 Å beneath it as cut"]}, "method": {"name": "r²SCAN on a slab", "program": "our DFT code", "known_error": "In our r²SCAN tests on four faces of Fe and Ni, work functions were 0.25 to 1.0 eV too low, and Fe's mean surface energy matched measurement; other magnets' are untested."}, "notes": ["The slab was started in the crystal's magnetic order, and no other was tried at the face.", "The surface stress is rough: in our test on one face of a metal, it went from 0.8 to 1.9 N/m with the mesh and the thickness.", "The cut breaks 24.7 Rh–Rh (2.93 Å), 24.7 Tm–Rh (2.93 Å) and 8.2 Rh–B (2.07 Å) bonds per nm², for the two new faces together.", "The slab's two sides differ, so its energy and stress are their means, and any pair of numbers is in the order of the terminations.", "The slab is bare and stoichiometric. A learned potential (PET-OMat) chose its cut and starting positions, from which r²SCAN relaxed it, with its middle held. A reconstruction may have been missed, and no other thickness was tried.", "The remaining notes are on the crystal's structure and ground state.", "Tm is calculated as trivalent, with its 4f electrons held in the core, so their moment and levels are left out. Its PAW file is pslibrary's, regenerated with an added f projector that was set by agreement with VASP."], "caution": "The crystal's structure or ground state is in some doubt; see the notes after the results.", "structure": {"cell": {"a": 4.145}, "sites": [["Tm", "1a", 0, 0, 0], ["Rh", "3c", 0, 0.5, 0.5], ["B", "1b", 0.5, 0.5, 0.5]], "relaxed_in": "r²SCAN", "starting_structure": "a measured one from the Crystallography Open Database", "slab": {"atoms": 20, "thickness_A": 11.7, "surface_cell": {"a": 4.14, "b": 5.86, "gamma": 90.0}}}, "values": {"mean_surface_energy_J_per_m2": 2.31, "work_function_eV": [3.56, 4.15], "mean_tensile_surface_stress_averaged_over_directions_N_per_m": 1.3, "outer_atoms_move_out_from_slab_middle_A": [{"Rh": -0.21, "B": 0.04, "Tm": -0.16}, {"Rh": -0.16}]}, "ground_state": {"method": "r²SCAN", "program": "our DFT code", "energy_above_hull_meV_per_atom": 0, "magnetic_order_without_4f_moments": "ferromagnetic", "kind_of_order_is_decided_in_this_method": false}, "notes_on_the_results": {"notes": ["Another cut of this face gives 2.29 J/m².", "The remaining notes are on the crystal's structure and ground state.", "The magnetic order is undecided, since the lowest states are too close to rank with confidence. DFT often gives a metal weak moments, outside its 4f shells, that the real one lacks, so this one's may not be real. In the real crystal, ordered 4f spins can induce such weak moments, and set their order."]}, "run_times": {"this_property": ["The learned potential PET-OMat, first guess at the structure, which DFT may not use (5 atoms): 9 s on 4 vCPUs (AMD EPYC).", "The learned potential PET-OMat, screening and relaxations of candidate slabs, 3 runs (at most 96 atoms): from 24 s (1 face) to 1.9 min (7 faces) on 16 vCPUs (AMD EPYC), summing to 2.8 min.", "Our DFT code, r²SCAN relaxation in a fixed cell, 6 runs (spin-polarised, cell with vacuum, 5 steps): from 27 s (15 atoms, 81 k-points) to 2.6 min (50 atoms, 28 k-points) on 16 vCPUs, summing to 7.8 min.", "Our DFT code, r²SCAN single point, 10 runs: from 14 s (10 atoms, 1,610 k-points) to 6.0 min (50 atoms, 60 k-points, spin-polarised, cell with vacuum) on 16 vCPUs, summing to 22 min.", "Our DFT code, r²SCAN single point, 6 runs (5 atoms, spin-polarised): from 73 s (3,136 k-points) to 5.8 min (3,220 k-points) on 4 vCPUs (Intel Xeon), summing to 22 min.", "Together these used 10 vCPU-hours.", "These runs were for 5 cuts of its faces together."]}}